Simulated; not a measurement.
{"formula": "VW2Mn5B2", "space_group": "P4/mbm", "property": "magnetic ground state among collinear orders", "method": {"name": "r²SCAN", "program": "dft", "known_error": "On metals of V to Ni other than oxides and halides in our tests, it told rightly whether a magnet has a net moment or is an antiferromagnet in 82 of 96, made strong magnets' net moments 14% too large on average, and gave moments to 13 of 22 that have no magnetic order. Its competing phases and elements may have used any of our builds. Put on one zero, their energies agreed within 0.13 meV per atom in nine of ten, but about one magnetic run in fifty ended in another state."}, "notes": ["The moments are spins alone, and a site's is that within a sphere whose radius is about 0.4 of its atom's shortest bond.", "A label such as Mn1 counts that element's sites, in the structure's order.", "The values with spin–orbit coupling rest on a further run, with no atom moved and the spins started along c. All the others leave it out.", "Moments that are too large can reverse the polarisation's sign, as they do in iron.", "In our tests r²SCAN made most magnetic metals' net moments too large, a few by over half. A weak moment can be several times too large, and even a large one may not be real."], "caution": "Some of these results are doubtful; see the notes after them.", "structure": {"cell": {"a": 8.599, "c": 2.905}, "sites": [["V", "2a", 0, 0, 0], ["W", "4g", 0.1763, 0.6763, 0], ["Mn", "2c", 0, 0.5, 0.5], ["Mn", "8j", 0.0675, 0.2143, 0.5], ["B", "4g", 0.3783, 0.8783, 0]], "relaxed_in": "r²SCAN", "starting_structure": "a calculated one from the Alexandria database"}, "values": {"magnetic_order": "ferrimagnetic", "kind_of_order_is_decided_in_this_method": true, "net_moment_μB_per_formula_unit": 2.87, "magnetisation_T": 0.31, "site_moments_μB": {"V": -0.77, "W": -0.23, "Mn1": 0.35, "Mn2": 0.99, "B": -0.07}, "spin_polarisation_at_fermi_level_percent": -63, "with_spin_orbit": {"sizes_of_spin_moments_μB": {"V": 0.77, "W": 0.23, "Mn": {"from": 0.31, "to": 0.98}}, "net_spin_moment_μB_per_formula_unit": 2.79}, "without_it_on_the_same_k_points": {"sizes_of_spin_moments_μB": {"V": 0.77, "W": 0.23, "Mn": {"from": 0.32, "to": 0.98}}, "net_spin_moment_μB_per_formula_unit": 2.8}, "list_of_orders": [{"order": "the ground state's order (spins opposed in all of the Mn2–V pairs at 2.42 Å, none of the Mn1–Mn2 pairs at 2.52 Å, none of the Mn2–Mn2 pairs at 2.65 Å, none at 2.73 Å and none of the Mn1–Mn1 pairs at 2.91 Å)", "energy_meV_per_magnetic_atom": 0}, {"order": "spins opposed in all of the Mn2–V pairs at 2.42 Å, all of the Mn2–Mn2 pairs at 2.65 Å and none at 2.73 Å (1.2 μB on only 4/5 of the Mn)", "energy_meV_per_magnetic_atom": 27}, {"order": "spins opposed in none of the Mn1–Mn2 pairs at 2.52 Å, none of the Mn2–Mn2 pairs at 2.65 Å, none at 2.73 Å and all of the Mn1–Mn1 pairs at 2.91 Å (no moment on V and 0.6 μB on Mn)", "energy_meV_per_magnetic_atom": 49}]}, "ground_state": {"method": "r²SCAN", "program": "dft", "energy_above_hull_meV_per_atom": 133}, "notes_on_the_results": {"notes": ["By their coarse meshes of k-points, the list's energies can be several meV off.", "The polarisation is averaged over about 0.1 eV, and is negative since it favours the minority spin.", "Spins are opposed in all of the Mn2–V pairs at 2.42 Å and in none of the Mn2–Mn2 pairs at 2.65 Å.", "This is the lowest state found from 64 collinear starts. The list's distances and energies, per magnetic atom, are from rougher runs with fewer k-points, on the structure relaxed from parallel spins. Some spins of a parallel start turned over by themselves, so there is no relaxed parallel state to compare with. The list leaves out further states, from +49 up. The atoms that count as magnetic here are all of the V and 4/5 of the Mn."]}}